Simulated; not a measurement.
{"formula": "Na2IrO3", "space_group": "C2/m", "property": "relaxed structure and ground state", "method": {"name": "AM05", "program": "VASP 6.6.1", "in_general": "The crystal is relaxed with density functional theory in VASP, a plane-wave PAW code, using AM05, a GGA functional, with spin. DFT starts from a learned potential's guess (PET-MAD or PET-OMat) where that lies near the starting structure, and from the starting structure too where the guess goes far. A few collinear magnetic orders are tried wherever a moment survives, and the relaxation keeps the starting symmetry unless such an order lowers it. All this is at 0 K, for perfectly ordered crystals, without zero-point energy, spin–orbit coupling, a Hubbard U or long-range dispersion forces. VASP gives the energies, forces and stresses, and our own optimiser moves the atoms and the cell, with the stress corrected for the finite cutoff.", "caveats": ["The ground state's runs didn't search the filling of the open d or f shell, so a state of lower energy, perhaps with a gap, may have been missed."]}, "caution": "Some of these results are doubtful; see the notes after them.", "values": {"volume_Å3_per_atom": 11.4, "density_g_per_cm3": 6.95, "band_gap_eV": 0.0, "magnetic_order": "ferromagnetic", "net_spin_moment_μB_per_formula_unit": 0.99, "largest_atomic_spin_moment_μB": 0.44}, "structure": {"cell": {"a": 5.479, "b": 9.464, "c": 5.598, "beta": 109.49}, "sites": [["Na", "2a", 0, 0, 0], ["Na", "2d", 0, 0.5, 0.5], ["Na", "4g", 0, 0.3396, 0], ["Ir", "4h", 0, 0.1668, 0.5], ["O", "4i", 0.2004, 0, 0.7045], ["O", "8j", 0.2459, 0.1856, 0.2988]], "relaxed_in": "AM05", "starting_structure": "a calculated one from the Materials Project", "before_relaxation": {"space_group": "C2/m", "cell": {"a": 5.477, "b": 9.47, "c": 5.533, "beta": 109.67}, "sites": [["Na", "2a", 0, 0, 0], ["Na", "2d", 0, 0.5, 0.5], ["Na", "4g", 0, 0.3405, 0], ["Ir", "4h", 0, 0.1669, 0.5], ["O", "4i", 0.204, 0, 0.709], ["O", "8j", 0.2453, 0.1843, 0.2928]]}}, "notes_on_the_results": {"notes": ["Relaxed Na₂IrO₃: space group C2/m, 12 atoms in the primitive cell, 11.40 Å³ per atom, 6.95 g/cm³", "Neighbours: Na1 has 6 O (2 at 2.27 and 4 at 2.49 Å) [NaO₆ octahedron, angles 78 to 102°]. Na2 has 6 O at 2.29 Å [NaO₆ octahedron, angles 80 to 100°]. Na3 has 6 O (2 at 2.29, 2 at 2.43 and 2 at 2.52 Å) [NaO₆ octahedron, uneven bonds, angles 77 to 103°]. Ir has 6 O (4 at 2.03 and 2 at 2.04 Å) [IrO₆ octahedron, angles 78 to 95°]. O1 has 2 Ir at 2.04 Å (101° apart) and 4 Na (1 at 2.27, 1 at 2.29 and 2 at 2.43 Å). O2 has 2 Ir at 2.03 Å (102° apart) and 4 Na (2 at 2.29, 1 at 2.49 and 1 at 2.52 Å). The shortest Na–Na distance is 3.04 Å, Na–Ir 3.15 Å and Ir–Ir 3.16 Å.", "Elemental O couldn't be calculated in AM05, so there is no formation energy.", "Magnetism: undecided, since the lowest states are too close to rank with confidence. One has opposed spins and no net moment, and the results here are for another, which is ferromagnetic, with a net moment of 0.99 μB per formula unit (μ₀M = 0.169 T). The moments within atomic spheres, whose radii are about 0.4 of each atom's shortest bond and so grow with it, are Ir 0.44, O1 0.10, O2 0.11 μB.", "No state is clearly lower than this one, of those found from 14 collinear starts. On the structure relaxed from parallel spins, rougher runs with fewer k-points give the states these energies in meV per Ir, by the share of Ir–Ir pairs that are opposed: none at 3.16 Å, all at 5.58 Å and all at 5.60 Å, −0.5; parallel, 0; 1/3 at 3.16 Å, all at 5.58 Å and all at 5.60 Å (0.3 μB on Ir), +16.3; 1/3 at 3.16 Å, none at 5.58 Å and none at 5.60 Å (0.3 μB on Ir), +18.4. With the full k-points, and relaxed only where that promised a gain, the best other state lies 0.9 meV per Ir lower. That is within these runs' error, and here parallel spins are shown. The list leaves out further states, from +19.1 up.", "Band gap (AM05): none, so it is a metal. The density of states at the Fermi level, averaged over about 0.1 eV, is 0.57 per eV per atom. Its spin polarisation is 82%, in favour of the minority spin. It is on the verge of being a half-metal, and isn't counted as one: the majority spin has a gap of 1.73 eV, with the Fermi level within 0.05 eV of its lower edge."]}, "run_times": {"this_calculation": ["VASP, AM05 single point, 10 runs (12 atoms): from 35 s (96 k-points, light settings) to 4.1 min (450 k-points, spin-polarised) on 16 vCPUs, summing to 15 min.", "VASP, AM05 single point, 12 runs (spin-polarised): from 91 s (24 atoms, 54 k-points, light settings) to 5.5 min (24 atoms, 225 k-points) on 32 vCPUs, summing to 34 min.", "The learned potential PET-OMat, finite-difference Hessian to precondition DFT's relaxation (12 atoms): 11 s on 4 vCPUs (AMD EPYC).", "VASP, AM05 relaxation (12 atoms, 160 k-points, spin-polarised, 4 steps): 4.1 min on 16 vCPUs (AMD EPYC).", "VASP, AM05 single point with band energies (12 atoms, 450 k-points, bands at 248 k-points, spin-polarised): 8.7 min on 16 vCPUs (AMD EPYC).", "Together these used 26 vCPU-hours."]}}